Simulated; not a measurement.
{"fragment": "N2", "formula": "N2", "covered_by": "tmm*, 3 in the cell, or 2.9 a nm²", "abbreviations": {"tmm": "trimethylenemethane, C4H6"}, "face": "Ru(0001)", "about": "Part of a network of reactions for the thermal atomic layer deposition of Ru on itself. The slab was cut from the crystal at rev-vdW-DF2's lattice (a = 2.711, c = 4.276 Å), and is 6.4 Å thick, with its lowest 50% of atoms held. In rev-vdW-DF2's tests of this slab with Cl, CO and an adatom, a finer k-mesh than the energies' moved an energy of adsorption by up to 0.01 eV (0.5%), a wider cell (where the site was the same) by 0.01 eV (0.6%), and more held layers by 0.07 eV (3.3%), where the percentages are of those energies' mean size.", "method": "Plane-wave PAW DFT in our DFT code. rev-vdW-DF2 made the structures and vibrations, from starts that learned potentials proposed, and r²SCAN+rVV10, optB88-vdW and RPBE are single points on those structures. optB88-vdW is close kin to rev-vdW-DF2, so their agreement shows little. RPBE has no dispersion, so it binds large fragments too weakly, to the slab and to each other. A star marks what is adsorbed. Energies are electronic, with no zero-point energy unless they say so. PET-MAD ran with D3 dispersion. The slab is Ru64, with its lowest 32 atoms held, in a cell of 1.02 nm² by 25 Å, with a dipole correction. Its k-mesh is 2×2 shifted for structures and 3×3 shifted for energies, which are extrapolated from a Gaussian smearing of 0.2 eV. Each energy had a search for lower electronic states. rev-vdW-DF2's also tested for a magnet, and the other methods have spin only where it found one. In a bond or a structure the slab's atoms are marked (s) and the layer's (l), and z is from the slab's highest atom under the layer alone. Atoms count as bonded within 1.22 times the sum of their covalent radii plus 0.1 Å, and hollows of different stacking aren't told apart. Wavenumbers are with the slab held still, so by the reduced mass the stretch of a bond to one of its atoms is too low, by up to about half where that atom is much the lighter. The layer is held still too, so the stretch of a heavy atom's bond to one of its light atoms can be several times too low. The layer's copies are spectators, and whatever the equation names is added to them. Every structure has that same count, which stay whole on the slab but are arranged anew, and its energy is taken against the layer alone, as its own search arranged it, which needn't be the lowest way. What is added can squeeze the spectators into the rest of a small cell, which can cost more than on a wide face at this coverage. Only a metal atom that is added, bare or in a complex, may bond to spectators, and not if one of its ligands is their like. Any other bond to one counts as another species, and so as another step. Whether such a layer would form, or last at a process's temperature, isn't tested here.", "the_layer_alone_in_rev-vdW-DF2": {"copies_by_their_bonds": {"C to 1 Ru (×3)": 2, "C to 1 Ru (×4)": 1}}, "known_errors": ["Against 9 binding energies of H, O and small molecules on Ru, Rh and Ir, derived from measurements, the mean absolute error was 0.33 eV (29% of the mean size) in rev-vdW-DF2, 0.49 (43%) in r²SCAN+rVV10, 0.33 (29%) in optB88-vdW and 0.29 (25%) in RPBE. In rev-vdW-DF2, all of them were too strong. RPBE's error is mostly that of NH₃ and two alkanes, which it binds too weakly or not at all. In rev-vdW-DF2, 7 differences between them of over 0.2 eV (0.61 on average) were 25% off, and 100% had the right sign. So rev-vdW-DF2 missed our pass mark (0.2 eV and 25%, with differences under 50% off and 85% right in sign). Trends between faces are barely tested. No measured case had a halogen, a precursor or a large ligand, or was on Mo or a compound.", "That check is of clean faces. Among spectators only two values were checked, water's binding among O on Ru and CO's barrier to burning among O on Rh (with 0.44 of a layer, against the measured 0.5), and the mean absolute error was 0.18 eV (20% of the mean size) in rev-vdW-DF2, 0.33 (37%) in r²SCAN+rVV10, 0.18 (21%) in optB88-vdW and 0.27 (30%) in RPBE. These are too few for a pass.", "A lower arrangement may exist. A fragment that is no step's reactant has seldom had such a start.", "Of 161 random states and tops on covered faces, a search twice as long from another seed found one lower by over 0.1 eV for 29 (18%), by 1.12 eV at most, and only a higher one for 25. It found one for 1 of the 2 that had none.", "In 14 random cases with no spin in the narrower cells, VASP's r²SCAN+rVV10 gave the saddles' heights over their two ends within 0.008 eV of this program's on average (1.0% of their mean size), and 0.04 eV at worst."], "search": "The learned potential PET-MAD relaxed 72 starts, and then 32 changes to the lowest. Another learned potential relaxed the lowest again. DFT relaxed 5 of the proposed structures.", "reaction": "N2(g) → N2*", "its_energy_eV": {"covered": {"rev-vdW-DF2": -0.43, "r²SCAN+rVV10": -0.57, "optB88-vdW": -0.39, "RPBE": 0.45, "range": "1.02 eV, 222% of their mean size (0.18 eV without RPBE)", "signs": "differ, but only by RPBE's"}, "clean": {"rev-vdW-DF2": -0.74, "r²SCAN+rVV10": -0.84, "optB88-vdW": -0.73, "RPBE": -0.31}}, "rise_from_the_clean_face_eV": {"rev-vdW-DF2": 0.31, "r²SCAN+rVV10": 0.27, "optB88-vdW": 0.34, "RPBE": 0.76, "range": "0.49 eV, 117% of their mean size (0.07 eV without RPBE)", "signs": "agree"}, "in_rev-vdW-DF2": {"bonded": "N to 1 Ru", "bonded_on_the_clean_face": "N to 1 Ru", "bonds_to_the_slab_Å": {"N2–Ru(s)": [1.93]}, "own_bonds_Å": {"N1–N2": 1.13}, "bader_charge_e": -0.36, "bader_charges_e": {"N1": -0.06, "N2": -0.3}, "work_function_eV": {"the_layer_alone": 4.04, "with_it": 4.3}, "wavenumbers_cm-1": "122 172 371 388 403 2034", "to_the_nearest_spectators_Å": ["N2–H(l) 2.34", "N1–H(l) 2.35", "N1–H(l) 2.62"], "structure_Å": "N1 0.00 0.00 3.04; N2 0.11 0.11 1.92; Ru(s) 0.32 0.31 0.02; H(l) 1.07 2.14 2.60; H(l) -2.30 0.27 2.61; H(l) -1.13 2.32 2.62"}, "run_times": ["a search for a fragment's layers with the learned potential PET-MAD (124 atoms): 1,843 s on 16 vCPUs (AMD EPYC).", "anneals by molecular dynamics, and relaxations with a learned potential, and not DFT (94 atoms): 102 s on one shared H100.", "relaxations with a learned potential, and not DFT, 2 runs (94 to 96 atoms): 1 s each on one shared H100.", "rev-vdW-DF2 relaxation of a slab in our DFT code, 9 runs (94 to 96 atoms): 94 to 624 s each on 16 vCPUs (AMD EPYC, Intel Xeon).", "rev-vdW-DF2 single point on a slab in our DFT code, with a search for lower electronic states, 3 runs (94 to 96 atoms): 31 to 267 s each on 16 vCPUs (AMD EPYC).", "a search for a fragment's poses with the learned potential PET-MAD (66 atoms): 91 s on 16 vCPUs (AMD EPYC).", "a search for a fragment's poses among spectators with the learned potential PET-MAD (96 atoms): 284 s on 16 vCPUs (AMD EPYC).", "r²SCAN+rVV10 single point on a slab in our DFT code, with a search for lower electronic states, 2 runs (94 to 96 atoms): 135 to 217 s each on 16 vCPUs (AMD EPYC, Intel Xeon).", "optB88-vdW single point on a slab in our DFT code, with a search for lower electronic states, 2 runs (94 to 96 atoms): 70 to 86 s each on 16 vCPUs (AMD EPYC, Intel Xeon).", "RPBE single point on a slab in our DFT code, with a search for lower electronic states, 2 runs (94 to 96 atoms): 39 to 65 s each on 16 vCPUs (AMD EPYC, Intel Xeon).", "rev-vdW-DF2 force constants of an adsorbate by finite differences in our DFT code (96 atoms): 302 s on 16 vCPUs (Intel Xeon)."]}